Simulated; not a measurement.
{"formula": "Na2BaPbBr6", "space_group": "R3", "property": "relaxed structure and formation energy", "method": {"name": "r²SCAN+rVV10", "program": "dft"}, "notes": ["A learned potential took the relaxation's first steps, and DFT finished it. No distortion of lower symmetry was looked for, except any that an order of spins or orbitals brings, so the crystal may be unstable against one.", "The values with spin–orbit coupling rest on a further run, with no atom moved. All the others leave it out. In our tests on four compounds of Pb, formation energies lay 0.12 eV per atom below measured enthalpies on average without the coupling, and 0.03 below with it.", "The hull is built from a list of measured and predicted phases of these elements, in the same method. Most of those were relaxed by a learned potential and then loosely by DFT, which in a few left the potential's cell as it was.", "Without spin–orbit coupling, which lowers free atoms of Tl, Pb, Bi and Po, the cohesive energy is too high.", "A label such as Na1 counts that element's sites, in the structure's order.", "The formation energy is relative to bcc Na, bcc Ba, fcc Pb and solid Br₂.", "Our list of phases has no other structure of this formula, so none was compared.", "Without spin–orbit coupling, the gap in r²SCAN+rVV10 of a halide of Tl or Pb is typically about 10% too narrow.", "With spin–orbit coupling a gap in r²SCAN+rVV10 is usually too narrow, so it needn't be nearer the real one than the gap without."], "values": {"formation_energy_eV_per_atom": -1.746, "energy_above_hull_meV_per_atom": 57, "cohesive_energy_eV_per_atom": 3.39, "band_gap_eV": 4.14, "gap_is_direct": false, "least_direct_gap_eV": 4.28, "density_g_per_cm3": 4.31, "volume_Å3_per_atom": 33.52, "magnetic_order": "none", "formation_energy_with_spin_orbit_eV_per_atom": -1.715, "band_gap_with_spin_orbit_eV": 3.43, "least_direct_gap_with_spin_orbit_eV": 3.53, "dimensions_of_bonding": 3, "is_polar": true, "nearest_neighbours_Å": {"Na–Br": 2.88, "Pb–Br": 3.03, "Ba–Br": 3.18}, "neighbours": {"Na1": "6 Br (3 at 2.88 and 3 at 2.95 Å) [NaBr₆ octahedron, angles 85 to 96°]", "Na2": "6 Br (3 at 2.88 and 3 at 2.98 Å) [NaBr₆ octahedron, angles 81 to 99°]", "Ba": "6 Br (3 at 3.18 and 3 at 3.27 Å) [BaBr₆ octahedron, angles 77 to 109°]", "Pb": "6 Br (3 at 3.03 and 3 at 3.05 Å) [PbBr₆ octahedron, angles 80 to 105°]", "Br1": "2 Na at 2.88 and 2.95 Å, 1 Pb at 3.05 Å and 1 Ba at 3.27 Å", "Br2": "2 Na at 2.88 and 2.98 Å, 1 Pb at 3.03 Å and 1 Ba at 3.18 Å"}, "lowest_mixture_of_other_formulas": [{"formula": "NaBr", "space_group": "Fm-3m", "share_of_atoms": 0.4, "formation_energy_eV_per_atom": -1.8, "structure_is_from": "the Materials Project"}, {"formula": "BaBr2", "space_group": "Pnma", "share_of_atoms": 0.3, "formation_energy_eV_per_atom": -2.556, "structure_is_from": "the Materials Project"}, {"formula": "PbBr2", "space_group": "Pnma", "share_of_atoms": 0.3, "formation_energy_eV_per_atom": -1.055, "structure_is_from": "the Materials Project"}], "energy_above_that_mixture_meV_per_atom": 57}, "structure": {"cell": {"a": 7.643, "c": 19.877}, "sites": [["Na", "3a", 0, 0, 0], ["Na", "3a", 0, 0, 0.493], ["Ba", "3a", 0, 0, 0.2055], ["Pb", "3a", 0, 0, 0.6949], ["Br", "9b", 0.024, 0.3178, 0.0905], ["Br", "9b", 0.0182, 0.6167, 0.2588]], "relaxed_in": "r²SCAN+rVV10", "before_relaxation": {"source": "a calculated one from the Alexandria database", "space_group": "R3", "cell": {"a": 7.777, "c": 20.716}, "sites": [["Na", "3a", 0, 0, 0], ["Na", "3a", 0, 0, 0.4933], ["Ba", "3a", 0, 0, 0.201], ["Pb", "3a", 0, 0, 0.6931], ["Br", "9b", 0.0144, 0.3145, 0.0921], ["Br", "9b", 0.0231, 0.6298, 0.2614]]}}, "notes_on_the_results": {"notes": ["Through its 6 Br, Na1 shares a face with 1 Ba, edges with 3 Pb, and corners with 6 Na (Na–Br–Na 137 to 146°) and 3 Ba. Through its 6 Br, Na2 shares a face with 1 Pb, edges with 3 Ba, and corners with 6 Na (Na–Br–Na 137 to 146°) and 3 Pb. Through its 6 Br, Ba shares a face with 1 Na, edges with 3 Na, and corners with 3 Na and 6 Pb. Through its 6 Br, Pb shares a face with 1 Na, edges with 3 Na, and corners with 3 Na and 6 Ba.", "No moments survive from a start with parallel spins.", "The band gap is indirect, from a point near k = (0.14, 0.14, 0) to the zone-boundary point k = (0, 0, 1.5). The least direct gap lies at the zone-boundary point k = (0, 0, 1.5). Here k is in the reciprocal axes of the conventional cell."], "on_the_method": {"known_error": "On compounds with a large volume per atom in our tests, it missed measured formation enthalpies by 0.06 eV per atom and volumes by 1.7% on average. Its competing phases and elements may have used any of our builds. Put on one zero, their energies agreed within 0.13 meV per atom in nine of ten, but about one magnetic run in fifty ended in another state."}}, "run_times": {"relaxation_and_ground_state": ["The learned potential PET-MAD, first guess at the structure, which DFT may not use (10 atoms): 16 s on 4 vCPUs (AMD EPYC).", "r²SCAN+rVV10 single point, 3 runs (10 atoms): from 12 s (25 k-points) to 33 s (5×5×5 k-mesh) on 4 vCPUs (Intel Xeon), summing to 69 s.", "r²SCAN+rVV10 relaxation (10 atoms, 3×3×3 k-mesh, 5 steps): 25 s on 4 vCPUs (Intel Xeon).", "r²SCAN+rVV10 single point with band energies (10 atoms, 3×3×3 k-mesh, bands at 52 k-points): 16 s on 16 vCPUs (Intel Xeon).", "r²SCAN+rVV10 single point with band energies (10 atoms, 3×3×3 k-mesh, bands at 18 k-points): 26 s on 4 vCPUs (Intel Xeon).", "r²SCAN+rVV10+SOC single point with band energies, 2 runs (10 atoms, 25 k-points): 14 s (bands at 11 k-points) and 20 s (with a search for the band edges over many further k-points) on 16 vCPUs (Intel Xeon).", "Together these used 22 vCPU-minutes."]}}